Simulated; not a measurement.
{"formula": "Hf2ZrSi2", "space_group": "P4/mbm", "property": "orbital make-up of the electronic states", "method": {"name": "r²SCAN, with Löwdin's projections of the states", "program": "our DFT code", "known_error": "In our tests on 61 crystals, our DFT code and VASP agreed within 0.05 eV on a centre and 1 point on a share nine times in ten, but another choice of orbitals often changes a share by 10 to 60% of itself, and typically moves a centre by 0.1 eV, or by 0.3 for an early metal's d and 0.7 for a metal's p."}, "notes": ["Our DFT code projects the states on free atoms' orbitals, made orthogonal by Löwdin's method, and our own script averages over energy, so counts and shares are approximate.", "A shell's centre is the mean energy of the middle 80% of its filled states, over all its element's atoms, and its marks are the means around their 10% and 90% points. Its count includes its share of the bonds, so a formally empty shell has one too.", "Energies are from the Fermi level, and states are counted down to −17 eV. A shell may have gaps between its marks, so its centre is a mean and needn't be a level. Weight in a distant band can pull a mark far out, and the centre too.", "Densities of states are of both spins, and are converged to about 5%, except beside narrow peaks and in dips. Those at the Fermi level are averaged over about 0.1 eV, so beside a steep edge they take in its tail.", "The rest of the states lies in shells that aren't named, such as most elements' outer s, or in no orbital, as between the atoms. Most metals' empty p shells aren't projected on, so their neighbours' counts and shares take in part of that weight.", "These states are calculated without spin–orbit coupling, which would split Hf 5d."], "structure": {"cell": {"a": 7.053, "c": 3.657}, "sites": [["Hf", "4g", 0.1737, 0.6737, 0], ["Zr", "2b", 0, 0, 0.5], ["Si", "4h", 0.3775, 0.8775, 0.5]], "relaxed_in": "r²SCAN", "starting_structure": "a calculated one from the Open Quantum Materials Database"}, "values": {"filled_shells": {"Hf 5d": {"electrons_per_atom": 3.2, "centre_eV": -2.1, "lower_mark_eV": -6.3, "upper_mark_eV": -0.4}, "Zr 4d": {"electrons_per_atom": 3.1, "centre_eV": -1.54, "lower_mark_eV": -4.9, "upper_mark_eV": -0.2}, "Si 3p": {"electrons_per_atom": 3.0, "centre_eV": -3.19, "lower_mark_eV": -6.2, "upper_mark_eV": -1.3}}, "states_at_the_fermi_level_per_eV_per_atom": 0.68, "mean_states_per_eV_per_atom_in_ranges_from_the_fermi_level": {"−1.5 to 0 eV": 0.79, "−0.3 to 0 eV": 0.82, "0 to 0.3 eV": 0.53, "0 to 1.5 eV": 0.36}, "shares_at_the_fermi_level_percent": {"Hf 5d": 48, "Zr 4d": 33, "Si 3p": 9, "the rest": 11}, "states_at_the_fermi_level_per_eV_per_atom_of_its_element": {"Hf 5d": 0.81, "Zr 4d": 1.12, "Si 3p": 0.16}}, "ground_state": {"method": "r²SCAN", "program": "our DFT code", "energy_above_hull_meV_per_atom": 23, "magnetic_order": "none"}, "notes_on_the_results": {"notes": ["Within 1.5 eV of the Fermi level the density of states, per eV and atom and averaged over about 0.1 eV, is highest (1.02) at −1.05 eV. Within 1.5 eV of the Fermi level it is lowest (0.18) at +1.05 eV."]}, "run_times": {"this_property": ["Our DFT code, r²SCAN single point with density of states (10 atoms, 250 k-points, 1,800-point k-mesh for the density of states): 20 s on 16 vCPUs (AMD EPYC)."]}}